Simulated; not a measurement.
{"formula": "BaNd2CuO5", "space_group": "P4/mbm", "property": "Raman spectrum", "method": {"name": "harmonic modes at Γ, from force constants by displacements in r²SCAN, and Raman tensors by perturbation theory in PBEsol, with Placzek's formula for a powder's areas at 532 nm and 300 K, off resonance", "program": "Our DFT code, with our own scripts for the modes, their symmetries and their areas", "known_error": "In our tests on 11 magnets with a gap, ten of them with a U, half of 62 measured Raman lines were met within 1.2%, and nine in ten within 3.8%."}, "notes": ["Strongest means of largest area. Widths aren't calculated, and a narrow line may stand taller.", "At third order our DFT code takes a magnet only in a GGA without a U, whose gap is usually far too narrow, and the response may then be several times too large. So the lines' areas, the permittivity and any longitudinal frequency are unsettled, and nothing that rests on them counts as a value.", "Only a few kinds of bond are examined in naming a mode's motion, so it may also stretch others.", "Scattering by magnons is left out.", "Our tests of these vibrations against measurement had no crystal with a partly filled 4f shell in the core.", "The remaining notes are on the crystal's structure and ground state.", "Nd is calculated as trivalent, with its 4f electrons held in the core, so their moment and levels are left out. Its PAW file is pslibrary's, regenerated with an added f projector that was set by agreement with VASP.", "r²SCAN can choose the wrong magnetic order, or give one to a crystal that really has none."], "caution": "Some of these results are doubtful; see the notes after them.", "structure": {"cell": {"a": 6.72, "c": 5.824}, "sites": [["Ba", "2a", 0, 0, 0], ["Nd", "4h", 0.1723, 0.6723, 0.5], ["Cu", "2d", 0, 0.5, 0], ["O", "2b", 0, 0, 0.5], ["O", "8k", 0.3612, 0.8612, 0.2413]], "relaxed_in": "r²SCAN", "starting_structure": "a measured one from the Crystallography Open Database"}, "values": {"lines_allowed_by_symmetry": 12, "strongest_line_cm-1": null, "strongest_line_percent_of_area": null, "strongest_line_efficiency_1e-9_per_cm_per_sr": null, "total_efficiency_1e-9_per_cm_per_sr": null, "lines": [{"frequency_cm-1": 96, "symmetry": "B1g", "area_percent_of_strongest": null, "kinetic_energy_and_motion": "Nd 99%"}, {"frequency_cm-1": 120, "symmetry": "Eg", "area_percent_of_strongest": null, "kinetic_energy_and_motion": "Nd 92%"}, {"frequency_cm-1": 161, "symmetry": "A1g", "area_percent_of_strongest": null, "kinetic_energy_and_motion": "Nd 100%"}, {"frequency_cm-1": 178, "symmetry": "Eg", "area_percent_of_strongest": null, "kinetic_energy_and_motion": "O 93%; turns CuO₄ groups"}, {"frequency_cm-1": 236, "symmetry": "B2g", "area_percent_of_strongest": null, "kinetic_energy_and_motion": "Nd 99%"}, {"frequency_cm-1": 236, "symmetry": "B1g", "area_percent_of_strongest": null, "kinetic_energy_and_motion": "O 99%; turns CuO₄ groups"}, {"frequency_cm-1": 254, "symmetry": "Eg", "area_percent_of_strongest": null, "kinetic_energy_and_motion": "O 100%; turns CuO₄ groups"}, {"frequency_cm-1": 411, "symmetry": "A1g", "area_percent_of_strongest": null, "kinetic_energy_and_motion": "O 100%; bends CuO₄ groups"}, {"frequency_cm-1": 417, "symmetry": "B2g", "area_percent_of_strongest": null, "kinetic_energy_and_motion": "O 100%; bends CuO₄ groups"}, {"frequency_cm-1": 437, "symmetry": "Eg", "area_percent_of_strongest": null, "kinetic_energy_and_motion": "O 99%; stretches Cu–O antisymmetrically"}, {"frequency_cm-1": 634, "symmetry": "A1g", "area_percent_of_strongest": null, "kinetic_energy_and_motion": "O 100%; stretches Cu–O symmetrically"}, {"frequency_cm-1": 650, "symmetry": "B2g", "area_percent_of_strongest": null, "kinetic_energy_and_motion": "O 99%; stretches Cu–O symmetrically"}], "optical_modes_by_where_symmetry_allows_them": {"Raman": "3A1g + 2B1g + 3B2g + 4Eg", "infrared": "5A2u + 10Eu", "neither Raman nor infrared": "3A1u + 2A2g + 4B1u + B2u"}, "mean_electronic_permittivity_in_PBEsol": null}, "ground_state": {"method": "r²SCAN", "program": "our DFT code", "energy_above_hull_meV_per_atom": 0, "magnetic_order_without_4f_moments": "ferromagnetic", "kind_of_order_is_decided_in_this_method": false}, "notes_on_the_results": {"notes": ["By the unsettled areas, the line of largest area, at 437 cm⁻¹ and of symmetry Eg, has an efficiency of 731 × 10⁻⁹ per cm and steradian, and 48% of the area of all the lines. Together, they have 1531 × 10⁻⁹ per cm and steradian.", "For the three strongest lines by the unsettled areas, the sites with at least 15% of the kinetic energy are: O2 (99%) in the Eg line at 437 cm⁻¹; O2 (100%) in the A1g line at 634 cm⁻¹; O2 (93%) in the Eg line at 178 cm⁻¹. An element's sites are numbered in the structure's order.", "With a least direct gap of only 1.82 eV in PBEsol, the Raman strengths are rough, and in our test a gap of 1.2 eV gave ZnO the wrong strongest line. They grow fast as a gap narrows, so any error in the gap shows in them, and a laser of 2.33 eV that is near the real gap, or above it, gives other strengths, by resonance.", "A separate calculation of its harmonic spectrum, by frozen waves, found no imaginary mode at its own wavevectors.", "The remaining notes are on the crystal's structure and ground state.", "The magnetic order is undecided, since the lowest states are too close to rank with confidence.", "The gap depends on the order: in r²SCAN and on the same k-points, another state, with opposed spins and no net moment, has a gap that is 0.13 eV wider.", "Without a U, the gap in r²SCAN of a compound with moments on an open d shell can be several times too narrow."]}, "run_times": {"this_property": ["Our DFT code, r²SCAN finite-difference Γ-point phonons with their ground state (18 atoms, 54 k-points, spin-polarised): 2.7 min on 16 vCPUs (AMD EPYC).", "Our DFT code, PBEsol single point, 2 runs (18 atoms, spin-polarised): 29 s (36 k-points) and 43 s (144 k-points) on 4 vCPUs (Intel Xeon).", "Our DFT code, PBEsol DFPT Raman tensors and χ⁽²⁾ with their ground state (18 atoms, 4×4×4 k-mesh, 6×6×6 k-mesh for the field's response in a reduced basis, spin-polarised): 16 min on 16 vCPUs (Intel Xeon).", "Our DFT code, PBEsol single point with band energies, 2 runs (18 atoms, 144 k-points, spin-polarised): 30 s (bands at 59 k-points) and 31 s (bands at 40 k-points) on 16 vCPUs (Intel Xeon).", "Our DFT code, PBEsol single point with band energies (18 atoms, 144 k-points, bands at 11 k-points, spin-polarised): 77 s on 4 vCPUs (Intel Xeon).", "Together these used 5.5 vCPU-hours."]}}